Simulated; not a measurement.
{"formula": "Y3MgAgAu2In2", "space_group": "Amm2", "property": "electric field gradients and quadrupole couplings", "method": {"name": "r²SCAN", "program": "dft", "known_error": "These runs use's own PAW data, which differ from the ground state's."}, "notes": ["The gradients are for atoms at rest. Vzz is the tensor's principal value of largest size. A coupling is the size of eQVzz/h, for the isotope's tabulated quadrupole moment Q (Stone, IAEA, INDC(NDS)-0833, 2021). A site's number counts its element's sites in the structure's order.", "Spin–orbit coupling is left out, which can move the gradients at and beside Au and In. In our tests it moved some heavy elements' by next to nothing, and Bi's in Bi₂Se₃ by over half.", "At Y1, Y2, Mg, Ag and In, a coarser mesh of k-points may change the gradient by up to a quarter, or by 0.04 × 10²¹ V/m² where it is small."], "caution": "Some of these results are doubtful; see the notes after them.", "structure": {"cell": {"a": 3.929, "b": 13.546, "c": 7.717}, "sites": [["Y", "2a", 0, 0, 0], ["Y", "4d", 0, 0.2065, 0.3839], ["Mg", "2b", 0.5, 0, 0.336], ["Ag", "2a", 0, 0, 0.5836], ["Au", "4e", 0.5, 0.1622, 0.0944], ["In", "4e", 0.5, 0.1297, 0.7144]], "relaxed_in": "r²SCAN", "starting_structure": "a calculated one from the Open Quantum Materials Database"}, "values": {"sites": {"Y1": {"Vzz_1e21_V_per_m2": 4.33, "asymmetry": 0.64}, "Y2": {"Vzz_1e21_V_per_m2": 3.56, "asymmetry": 0.7}, "Mg": {"Vzz_1e21_V_per_m2": 0.4, "asymmetry": 0.96, "isotope": "25Mg", "quadrupole_coupling_size_MHz": 1.92, "highest_NQR_line_MHz": 0.51}, "Ag": {"Vzz_1e21_V_per_m2": 4.49, "asymmetry": 0.04}, "Au": {"Vzz_1e21_V_per_m2": 22.6, "asymmetry": 0.48, "Vzz_axis": "along a", "isotope": "197Au", "quadrupole_coupling_size_MHz": 299, "highest_NQR_line_MHz": 155}, "In": {"Vzz_1e21_V_per_m2": -7.21, "asymmetry": 0.2, "isotope": "115In", "quadrupole_coupling_size_MHz": 135, "highest_NQR_line_MHz": 22.4}}}, "ground_state": {"method": "r²SCAN", "program": "dft", "energy_above_hull_meV_per_atom": 0, "magnetic_order": "none"}, "notes_on_the_results": {"notes": ["By Löwdin's projections in the DFT code, Au's d orbitals hold 9.57 electrons, and dxy + dx²−y² − (dxz + dyz)/2 − dz² is −0.01, with z along the axis of Vzz. These counts move charge from anions to cations, so they compare only between sites with like neighbours, and to about 0.03 electron. A positive imbalance makes Vzz more positive, but uneven p orbitals, which aren't counted, often outweigh it.", "The gradient at Au is less sure than the known error says. Those of linear gold(I) were 11 to 38% too small, and those of square-planar gold(III) up to 1.9 mm/s off, most of all where the measured one is near zero.", "Where the asymmetry is near 1, Vzz's sign and axis say little."]}, "run_times": {"this_property": ["r²SCAN single point with electric field gradients (9 atoms, 1,920 k-points): 4.0 min on 4 vCPUs (Intel Xeon).", "r²SCAN single point with electric field gradients on a coarser k-mesh as a check (9 atoms, 1,040 k-points): 2.5 min on 4 vCPUs (Intel Xeon).", "r²SCAN single point (9 atoms, 480 k-points): 58 s on 4 vCPUs (AMD EPYC).", "Together these used 30 vCPU-minutes."]}}